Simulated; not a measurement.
{"formula": "Sr2MgIn8", "space_group": "P4/mmm", "property": "Bader charges", "method": {"name": "r²SCAN, with Bader's analysis of the density", "program": "our DFT code", "known_error": "In our tests on over 100 crystals, our DFT code's and VASP's mean charges of an element differed by 0.01 e in the median, and by about 0.3 e at most, in perchlorates, where our DFT code's match a calculation with all the electrons."}, "notes": ["Sites are numbered by element in the order of the structure's list, and are given only where an element's atoms differ by 0.05 e or more.", "A Bader charge is not an oxidation state: in a salt it's usually smaller, and in an alloy it also counts how the atoms share the space.", "Our own script averages the atoms' charges, and gives any maximum of the density on a bond between two like atoms of a non-metal or metalloid to those atoms.", "Electrons between the atoms, as in an electride, count as an atom's unless the density has a maximum there."], "structure": {"cell": {"a": 4.974, "c": 12.362}, "sites": [["Sr", "2g", 0, 0, 0.3127], ["Mg", "1a", 0, 0, 0], ["In", "2e", 0, 0.5, 0.5], ["In", "2h", 0.5, 0.5, 0.3009], ["In", "4i", 0, 0.5, 0.1294]], "relaxed_in": "r²SCAN", "starting_structure": "a calculated one from the Alexandria database"}, "values": {"mean_charges_e": {"Sr": 1.26, "Mg": 1.47, "In": -0.5}, "charges_of_unlike_sites_e": {"In1": -0.41, "In2": -0.38, "In3": -0.6}, "mean_basin_volumes_Å3": {"Sr": 19.4, "Mg": 7.1, "In": 32.5}}, "ground_state": {"method": "r²SCAN", "program": "our DFT code", "energy_above_hull_meV_per_atom": 93, "magnetic_order": "none"}, "run_times": {"this_property": ["Our DFT code, r²SCAN single point with Bader charges (11 atoms, 294 k-points): 27 s on 4 vCPUs (AMD EPYC)."]}}